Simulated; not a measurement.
{"formula": "TiPdCu2Zn", "space_group": "P2_1/m", "property": "electric field gradients and quadrupole couplings", "method": {"name": "r²SCAN", "program": "our DFT code", "known_error": "In our tests on 74 crystals, none a known magnet or with a U, 83 quadrupole couplings lay typically 10% from the measured ones, but small ones can be far off, and in four salts with nearly degenerate d orbitals Fe's Mössbauer splittings were mostly 1.6 to 3 times too large."}, "notes": ["The gradients are for atoms at rest. Vzz is the tensor's principal value of largest size. A coupling is the size of eQVzz/h, for the isotope's tabulated quadrupole moment Q (Stone, IAEA, INDC(NDS)-0833, 2021). A site's number counts its element's sites in the structure's order.", "The gradient at Pd is what is left of large parts that cancel. In our repeats of gradients over 0.3 × 10²¹ V/m² that passed our other checks, our DFT code's and VASP's sizes differed by over a quarter at 3 of 36 sites of Pd and 12 of 55 of Pt.", "The gradients are those of the magnetic state, whose order, uneven filling of the orbitals or slight distortion can give a site a gradient or an asymmetry that the structure's symmetry forbids. Where it makes a site's atoms differ, the largest is given. An NQR line leaves out the hyperfine field of that order, which would split it."], "caution": "Some of these results are doubtful; see the notes after them.", "structure": {"cell": {"a": 5.786, "b": 3.84, "c": 6.068, "beta": 92.71}, "sites": [["Ti", "2e", 0.2375, 0.25, 0.2663], ["Pd", "2e", 0.0523, 0.25, 0.8426], ["Cu", "2e", 0.4571, 0.25, 0.6511], ["Cu", "2e", 0.8344, 0.25, 0.4464], ["Zn", "2e", 0.6494, 0.25, 0.0523]], "relaxed_in": "r²SCAN", "starting_structure": "a calculated one from the Alexandria database"}, "values": {"sites": {"Ti": {"Vzz_1e21_V_per_m2": 2.32, "asymmetry": 0.68, "isotope": "49Ti", "quadrupole_coupling_size_MHz": 13.9, "highest_NQR_line_MHz": 2.83}, "Pd": {"Vzz_1e21_V_per_m2": -4.68, "asymmetry": 0.39, "isotope": "105Pd", "quadrupole_coupling_size_MHz": 74.6, "highest_NQR_line_MHz": 21.8}, "Cu1": {"Vzz_1e21_V_per_m2": -3.39, "asymmetry": 0.42, "Vzz_axis": "along its bonds to Cu and Pd", "isotope": "63Cu", "quadrupole_coupling_size_MHz": 18.0, "highest_NQR_line_MHz": 9.28}, "Cu2": {"Vzz_1e21_V_per_m2": -1.94, "asymmetry": 0.47, "Vzz_axis": "at 69° to its shortest bond (to Cu)", "isotope": "63Cu", "quadrupole_coupling_size_MHz": 10.3, "highest_NQR_line_MHz": 5.33}, "Zn": {"Vzz_1e21_V_per_m2": 1.22, "asymmetry": 0.42, "isotope": "67Zn", "quadrupole_coupling_size_MHz": 3.59, "highest_NQR_line_MHz": 1.04}}}, "ground_state": {"method": "r²SCAN", "program": "our DFT code", "energy_above_hull_meV_per_atom": 65, "magnetic_order": "ferromagnetic", "kind_of_order_is_decided_in_this_method": false}, "notes_on_the_results": {"notes": ["By Löwdin's projections, Cu1's d orbitals hold 9.72 electrons, and dxy + dx²−y² − (dxz + dyz)/2 − dz² is −0.03, with z along the axis of Vzz; Cu2's d orbitals hold 9.72 electrons, and dxy + dx²−y² − (dxz + dyz)/2 − dz² is −0.02, with z along the axis of Vzz. These counts move charge from anions to cations, so they compare only between sites with like neighbours, and to about 0.03 electron. A positive imbalance makes Vzz more positive, but uneven p orbitals, which aren't counted, often outweigh it.", "At Ti, Pd and Zn, a coarser mesh of k-points may change the gradient by up to a quarter, or by 0.04 × 10²¹ V/m² where it is small.", "The remaining notes are on the crystal's structure and ground state.", "The magnetic order is undecided, since the lowest states are too close to rank with confidence. DFT often gives a metal weak moments that the real one lacks, so this one's may not be real."]}, "run_times": {"this_property": ["Our DFT code, r²SCAN single point with electric field gradients, 2 runs (10 atoms, spin-polarised): 92 s (1,408 k-points) and 3.8 min (2,940 k-points) on 16 vCPUs (AMD EPYC).", "Our DFT code, r²SCAN single point (10 atoms, 648 k-points, spin-polarised): 76 s on 16 vCPUs (AMD EPYC).", "Together these used 1.7 vCPU-hours."]}}